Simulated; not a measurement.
{"formula": "Li8SiO6", "space_group": "P6_3cm", "property": "second-order optical susceptibility", "method": {"name": "r²SCAN perturbation theory to third order, for the electrons at low frequency with the ions held", "program": "The DFT code, with our own scripts for the figures over directions", "known_error": "In our tests on 17 crystals with gaps over 1.5 eV in r²SCAN, a main entry was typically 15% from the one measured with infrared light and at worst 3 times it, in NaNO₂, and small entries were far rougher."}, "notes": ["The response has local fields but no excitons, and keeps r²SCAN's own gap, which is about 5.4 eV on its k-mesh, though a mesh can miss the band edges.", "d is half of χ⁽²⁾, in Voigt's notation with x along a and z along c. Symmetry, and Kleinman's at low frequency, gives the entries that aren't listed, and all change sign in the inverted crystal.", "A powder's d is Kurtz and Perry's root mean square over orientations, which ignores phase matching. The largest d is a size, without its sign.", "Miller's ratio is the powder's d over the cube of the mean linear susceptibility.", "The remaining notes are on the crystal's structure and ground state.", "The gap in r²SCAN is typically 20 to 30% too narrow, by our tests."], "values": {"powder_d_pm_per_V": 0.39, "largest_d_with_pump_and_harmonic_polarised_alike_pm_per_V": 0.77, "light_polarised_for_that_d": "along c", "d_pm_per_V": {"d33": -0.77, "d31": 0.34}, "refractive_indices_for_light_polarised": {"across c": 1.617, "along c": 1.625}, "miller_ratio_pm_per_V": 0.092}, "structure": {"cell": {"a": 5.389, "c": 10.572}, "sites": [["Li", "4b", "1/3", "2/3", 0], ["Li", "6c", 0.3087, 0, 0.1416], ["Li", "6c", 0.3931, 0, 0.7822], ["Si", "2a", 0, 0, 0.4122], ["O", "2a", 0, 0, 0.2545], ["O", "4b", "1/3", "2/3", 0.1921], ["O", "6c", 0.2887, 0, 0.9587]], "relaxed_in": "r²SCAN", "starting_structure": "a measured one from the Crystallography Open Database"}, "ground_state": {"method": "r²SCAN", "program": "dft", "energy_above_hull_meV_per_atom": 0, "magnetic_order": "none"}, "run_times": {"this_property": ["r²SCAN DFPT Raman tensors and χ⁽²⁾ with their ground state (30 atoms, 18 k-points, 32-point k-mesh for the density and further k-points of its own for the field's response): 24 s on 16 vCPUs (AMD EPYC)."]}}